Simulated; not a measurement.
{"formula": "Tl2PbGeS4", "space_group": "P2_1/c", "property": "surface energy and band edges", "of": {"face": "(3 0 -2)", "termination": "S (out of TlPbGeS3), with half a plane of TlS at 0.53 Å, Tl0.5Pb0.5Ge0.5S0.5 (out of TlPbGeS3) at 0.85 Å, Tl0.5Pb0.5Ge0.5S2.5 (out of TlPbGeS3) at 2.82 Å, half a plane of TlS at 3.12 Å, TlS at 3.37 Å, TlPbGeS2 (out of TlPbGeS3) at 3.68 Å and TlPbGeS3 at 5.66 Å beneath it as cut"}, "method": {"name": "r²SCAN+rVV10 on a slab, with HSE06 for the band edges that are marked so", "program": "dft", "known_error": "In our tests on ten faces, ionisation energies were on average 0.4 eV off in HSE06 and 0.8 in r²SCAN, and up to 1.1 and 1.7 too low (MgO), and seven faces' affinities 0.3 and 0.4 eV off on average, and up to 0.9 and 1.2; the surface energy is untested."}, "notes": ["The band edges are the crystal's own, and leave out the face's states in the gap.", "The cut isn't flat, but goes round some atoms.", "The slab is bare and stoichiometric. A learned potential (PET-OMat) chose its cut and starting positions, from which r²SCAN+rVV10 relaxed it, with its middle held. A reconstruction may have been missed.", "The remaining notes are on the crystal's structure and ground state.", "The gap in r²SCAN+rVV10 is typically 20 to 30% too narrow, by our tests.", "With spin–orbit coupling a gap in r²SCAN+rVV10 is usually too narrow, so it needn't be nearer the real one than the gap without."], "caution": "The crystal's structure or ground state is in some doubt; see the notes after the results.", "structure": {"cell": {"a": 10.473, "b": 9.057, "c": 8.906, "beta": 94.06}, "sites": [["Tl", "4e", 0.0544, 0.1909, 0.0635], ["Tl", "4e", 0.2263, 0.6097, 0.9025], ["Pb", "4e", 0.4481, 0.1959, 0.1016], ["Ge", "4e", 0.26, 0.0267, 0.794], ["S", "4e", 0.0778, 0.534, 0.1758], ["S", "4e", 0.2665, 0.2262, 0.3188], ["S", "4e", 0.2939, 0.5616, 0.5255], ["S", "4e", 0.4228, 0.5325, 0.1596]], "relaxed_in": "r²SCAN+rVV10", "starting_structure": "a measured one from the Crystallography Open Database", "slab": {"atoms": 192, "thickness_A": 17.0, "surface_cell": {"a": 9.06, "b": 32.76, "gamma": 90.0}}}, "values": {"surface_energy_J_per_m2": 0.37, "ionisation_energy_eV": 5.59, "electron_affinity_eV": 3.49, "ionisation_energy_hse06_eV": 5.79, "electron_affinity_hse06_eV": 3.31, "gap_at_face_eV": 1.99, "filled_surface_states_above_valence_top_eV": 0.1, "tensile_surface_stress_averaged_over_directions_N_per_m": 0.2, "outer_atoms_move_out_from_slab_middle_A": {"S": {"least": -0.13, "greatest": 0.0}}}, "ground_state": {"method": "r²SCAN+rVV10", "program": "dft", "energy_above_hull_meV_per_atom": 0, "magnetic_order": "none"}, "notes_on_the_results": {"notes": ["The cut breaks 13.5 Tl–S (3.13 to 3.51 Å) and 2.7 Pb–S (2.82 to 3.11 Å) bonds per nm², besides 2.0 Tl–Tl (3.48 to 3.79 Å) contacts, for the two new faces together.", "The values leave out spin–orbit coupling, which takes the crystal's gap from 2.10 to 1.75 eV, and can move both band edges.", "Another cut of this face gives 0.43 J/m².", "The remaining notes are on the crystal's structure and ground state.", "The ground state's band edges weren't searched for again with spin–orbit coupling, so its gap with that may be too wide."]}, "run_times": {"this_property": ["The learned potential PET-OMat, first guess at the structure, which DFT may not use (32 atoms): 19 s on 4 vCPUs (AMD EPYC).", "The learned potential PET-OMat, screening and relaxations of candidate slabs, 3 runs (at most 128 atoms): from 2.2 min (1 face) to 12 min (15 faces) on 16 vCPUs (AMD EPYC), summing to 18 min.", "r²SCAN+rVV10 relaxation in a fixed cell, 8 runs (cell with vacuum): from 27 s (32 atoms, 4 k-points, 5 steps) to 6.3 min (192 atoms, 2 k-points, 6 steps) on 16 vCPUs, summing to 17 min.", "r²SCAN+rVV10 single point, 14 runs: from 8 s (32 atoms, 18 k-points) to 1.7 min (192 atoms, 3 k-points, cell with vacuum) on 16 vCPUs, summing to 9.3 min.", "r²SCAN+rVV10 single point (32 atoms, 4 k-points, cell with vacuum): 31 s on 4 vCPUs (Intel Xeon).", "r²SCAN+rVV10 single point with band energies, 5 runs: from 7 s (32 atoms, 12 k-points, bands at 1 k-point) to 8.0 min (192 atoms, 3 k-points, bands at 9 k-points, cell with vacuum) on 16 vCPUs (AMD EPYC), summing to 14 min.", "r²SCAN+rVV10 single point with band energies (32 atoms, 8 k-points, bands at 1 k-point): 21 s on 4 vCPUs (Intel Xeon).", "HSE06 single point with band energies (32 atoms, 12 k-points, bands at 5 k-points): 74 s on 32 vCPUs (Intel Xeon).", "HSE06 single point, 4 runs (cell with vacuum): from 42 s (32 atoms, 4 k-points) to 24 min (128 atoms, 2 k-points) on 16 vCPUs, summing to 39 min.", "Together these used 27 vCPU-hours.", "These runs were for 4 cuts of its faces together."]}}